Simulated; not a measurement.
{"formula": "C12H28N12O2", "space_group": "P-1", "property": "relaxed structure and formation energy", "method": {"name": "r²SCAN+rVV10", "program": "dft", "known_error": "On molecular and organic crystals with hydrogen in our tests, none with a Hubbard U, it put 14 formation energies 0.1 eV per atom below their measured enthalpies, and made volumes 5% too small, on average. Its competing phases and elements may have used any of our builds. Put on one zero, their energies agreed within 0.13 meV per atom in nine of ten, but about one magnetic run in fifty ended in another state."}, "notes": ["The hull is built from a list of measured and predicted phases of these elements, in the same method. Most of those were relaxed by a learned potential and then loosely by DFT, which in a few left the potential's cell as it was.", "The formation energy leaves out zero-point energy, which matters with so much hydrogen.", "The cohesive energy is relative to free atoms, and not to free molecules.", "An organic compound can lie far above the hull and still keep, since its bonds change only over high barriers.", "The groups are judged by their atoms' distances, and leave out bonds to metals.", "A label such as C1 counts that element's sites, in the structure's order.", "The formation energy is relative to graphite, H₂ molecules, O₂ molecules and N₂ molecules.", "Our list of phases has no other structure of this formula, so none was compared.", "In a crystal of molecules, the gap in r²SCAN+rVV10 was typically 35 to 45% narrower than by G₀W₀ in our tests."], "values": {"formation_energy_eV_per_atom": -0.094, "energy_above_hull_meV_per_atom": 260, "cohesive_energy_eV_per_atom": 4.19, "band_gap_eV": 2.32, "gap_is_direct": true, "least_direct_gap_eV": 2.32, "density_g_per_cm3": 1.42, "volume_Å3_per_atom": 8.06, "magnetic_order": "none", "covalent_groups_of_non_metals_per_formula_unit": {"C5H14NO": 2, "C2N10": 1}, "dimensions_of_bonding": 0, "is_polar": false, "nearest_neighbours_Å": {"H–O": 0.99, "C–H": 1.08, "N–N": 1.27, "C–N": 1.34}, "neighbours": {"C1": "2 H at 1.10 Å (107° apart), 1 O at 1.41 Å and 1 C at 1.51 Å (O–C–C 111°)", "C2, C4 and C5": "3 H at 1.08 to 1.09 Å and 1 N at 1.49 to 1.50 Å", "C3": "2 H at 1.09 Å (109° apart), 1 C at 1.51 Å and 1 N at 1.52 Å (C–C–N 115°)", "C6": "3 N (1 at 1.34, 1 at 1.35 and 1 at 1.38 Å)", "H1, H2, H3, H4, H5, H6, H7, H8, H9, H10, H12, H13 and H14": "1 C at 1.08 to 1.10 Å", "H11": "1 O at 0.99 Å, facing 1 N at 1.79 Å (O–H···N 164°)", "O": "1 H at 0.99 Å and 1 C at 1.41 Å", "N1": "4 C (2 at 1.49, 1 at 1.50 and 1 at 1.52 Å)", "N2 and N4": "2 N at 1.32 to 1.33 Å (109 to 110° apart)", "N3, N5 and N6": "1 N at 1.27 to 1.33 Å and 1 C at 1.34 to 1.38 Å (N–N–C 105 to 114°)"}, "lowest_mixture_of_other_formulas": [{"formula": "NH3", "space_group": "P2_13", "share_of_atoms": 0.444, "formation_energy_eV_per_atom": -0.365, "structure_is_from": "the Materials Project"}, {"formula": "NH4CH2O2N", "space_group": "Ibam", "share_of_atoms": 0.204, "formation_energy_eV_per_atom": -0.731, "structure_is_from": "the Materials Project"}, {"formula": "C3H6N6", "space_group": "P2_1/c", "share_of_atoms": 0.185, "formation_energy_eV_per_atom": -0.23}, {"formula": "C", "share_of_atoms": 0.167}], "energy_above_that_mixture_meV_per_atom": 260}, "measured": ["Measured at 173 K: a = 5.490 Å, b = 8.421 Å, c = 10.300 Å, α = 78.56°, β = 85.80° and γ = 81.88° (Laus et al., Crystals, 2012; COD 1508434). The relaxed volume is 5.8% smaller. In the measured cell, the relaxed fractional coordinates put every atom but H within 0.11 Å of its measured place, and every H within 0.20 Å. A measured place of H is often rough, above all where it was found with X-rays, which hardly see H and put it too near the atom that it is bonded to.", "Measured: volume 8.55 Å³/atom (173 K, diffraction)."], "structure": {"cell": {"a": 5.386, "b": 8.203, "c": 10.197, "alpha": 78.97, "beta": 85.45, "gamma": 80.03}, "sites": [["C", "2i", 0.0178, 0.2781, 0.0683], ["C", "2i", 0.1178, 0.8645, 0.6637], ["C", "2i", 0.147, 0.3164, 0.1822], ["C", "2i", 0.1886, 0.2685, 0.4239], ["C", "2i", 0.1924, 0.5616, 0.6704], ["C", "2i", 0.4569, 0.8904, 0.1617], ["H", "2i", 0.0109, 0.1429, 0.0811], ["H", "2i", 0.0261, 0.027, 0.3269], ["H", "2i", 0.085, 0.2566, 0.5204], ["H", "2i", 0.0976, 0.4525, 0.6804], ["H", "2i", 0.14, 0.3108, 0.9789], ["H", "2i", 0.1773, 0.4469, 0.1638], ["H", "2i", 0.2102, 0.8785, 0.5642], ["H", "2i", 0.2555, 0.8472, 0.7392], ["H", "2i", 0.279, 0.3801, 0.4061], ["H", "2i", 0.288, 0.5866, 0.5722], ["H", "2i", 0.2977, 0.6683, 0.0165], ["H", "2i", 0.3217, 0.5452, 0.7499], ["H", "2i", 0.327, 0.1561, 0.4184], ["H", "2i", 0.3297, 0.2348, 0.1923], ["O", "2i", 0.2276, 0.6279, 0.9444], ["N", "2i", 0.0052, 0.2886, 0.3171], ["N", "2i", 0.2992, 0.6915, 0.2844], ["N", "2i", 0.3359, 0.7612, 0.1577], ["N", "2i", 0.3954, 0.7752, 0.3628], ["N", "2i", 0.4671, 0.9925, 0.9435], ["N", "2i", 0.4963, 0.9004, 0.2881]], "relaxed_in": "r²SCAN+rVV10", "before_relaxation": {"source": "a measured one from the Crystallography Open Database", "space_group": "P-1", "cell": {"a": 5.49, "b": 8.421, "c": 10.3, "alpha": 78.56, "beta": 85.8, "gamma": 81.88}, "sites": [["C", "2i", 0.0181, 0.2763, 0.0695], ["C", "2i", 0.12, 0.8615, 0.662], ["C", "2i", 0.1448, 0.3147, 0.1822], ["C", "2i", 0.1835, 0.2729, 0.422], ["C", "2i", 0.1849, 0.5656, 0.6744], ["C", "2i", 0.4534, 0.8916, 0.1619], ["H", "2i", 0.0024, 0.1582, 0.0865], ["H", "2i", 0.0031, 0.0438, 0.3311], ["H", "2i", 0.095, 0.2622, 0.5088], ["H", "2i", 0.1027, 0.4676, 0.6838], ["H", "2i", 0.119, 0.3018, 0.9862], ["H", "2i", 0.1767, 0.4299, 0.1589], ["H", "2i", 0.2022, 0.8773, 0.5736], ["H", "2i", 0.2422, 0.85, 0.7292], ["H", "2i", 0.269, 0.3699, 0.4067], ["H", "2i", 0.2744, 0.5839, 0.588], ["H", "2i", 0.2921, 0.6637, 0.0021], ["H", "2i", 0.3009, 0.5506, 0.7451], ["H", "2i", 0.3039, 0.1756, 0.4198], ["H", "2i", 0.3064, 0.2454, 0.1911], ["O", "2i", 0.2181, 0.6325, 0.945], ["N", "2i", 0.004, 0.2895, 0.3159], ["N", "2i", 0.3128, 0.6891, 0.2838], ["N", "2i", 0.3517, 0.7586, 0.1567], ["N", "2i", 0.3896, 0.7784, 0.3609], ["N", "2i", 0.4737, 0.9888, 0.9444], ["N", "2i", 0.4801, 0.9075, 0.286]]}}, "notes_on_the_results": {"notes": ["DFT reaches this structure both by itself and after a learned potential has taken the relaxation's first steps. No distortion of lower symmetry was looked for, except any that an order of spins or orbitals brings, so the crystal may be unstable against one.", "Its volume ends 6% smaller than in the measured structure from which it began. The calculation leaves out thermal and zero-point expansion.", "The strongest bonds, judged by their lengths, form separate C₅H₁₄ON and C₂N₁₀ groups, and the shortest contact between those is H–N at 1.79 Å. Between atoms other than H it is O–N at 2.76 Å.", "The relaxed crystal is itself among the listed phases, and the Materials Project or the COD lists a sample in its space group.", "No moments survive from a start with parallel spins.", "The band gap is direct, at the zone-boundary point k = (0, 0.5, 0.5). The valence bands are as high at the zone-boundary point k = (0, 0.5, 0), to within 0.01 eV. Here k is in the reciprocal axes of the conventional cell."]}, "run_times": {"relaxation_and_ground_state": ["The learned potential PET-MAD, first guess at the structure, which DFT may not use (54 atoms): 47 s on 4 vCPUs (AMD EPYC).", "r²SCAN+rVV10 single point, 2 runs (54 atoms, 24 k-points, spin-polarised): 6 to 12 s each on 16 vCPUs (AMD EPYC).", "r²SCAN+rVV10 relaxation, 5 runs (54 atoms): from 9 s (24 k-points, 2 steps) to 24 s (16 k-points, 8 steps) on 16 vCPUs (AMD EPYC), summing to 96 s.", "r²SCAN+rVV10 single point with band energies, 2 runs (54 atoms, 24 k-points): 15 s (bands at 61 k-points) and 20 s (bands at 109 k-points) on 16 vCPUs (AMD EPYC).", "Together these used 43 vCPU-minutes."]}}